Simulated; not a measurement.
{"formula": "IO3", "space_group": "P-1", "property": "one free layer's structure and bands, and the energy to peel it off the crystal", "method": {"name": "r²SCAN+rVV10, with HSE06 for the gap that is marked so", "program": "dft", "known_error": "In our tests its exfoliation energies lay within the wide scatter of measurements for three crystals and 35% under the one measurement for a fourth, the gaps of 11 monolayers were on average a fifth narrower than tunnelling spectra give on a substrate (which itself narrows them), and the ionisation energies of three dichalcogenides were within 0.15 eV of the usual values on a substrate, so that with the narrow gaps their affinities came out 0.4 to 0.6 eV too large, while wide-gap BN's ionisation energy was 1.5 eV too small. Those tests were all without HSE06."}, "notes": ["Here k is in the reciprocal vectors of the layer's cell.", "The layer's other figures leave out spin–orbit coupling.", "The shortest contact between the crystal's layers is O–O.", "The layer was relaxed with about 14 Å of vacuum between its images, keeping its symmetry, and wasn't tested for distortions or unstable vibrations. Its cell is converged to about 0.3% by its stress, with any steps made between relaxations in fixed cells.", "The space group and the ground state are the bulk crystal's, as are the sizes of the errors in the later notes, though their warnings about the method hold for the layer too.", "The remaining notes are on the crystal's structure and ground state.", "The gap in r²SCAN+rVV10 is typically 20 to 30% too narrow, by our tests."], "caution": "Some of these results are doubtful; see the notes after them.", "values": {"exfoliation_energy_meV_per_Å2": 24.2, "exfoliation_energy_meV_per_atom": 68, "layer_band_gap_eV": 2.73, "layer_gap_is_direct": null, "layer_least_direct_gap_eV": 2.74, "layer_least_direct_gap_at": "a point near k = (0.43, 0.39)", "layer_band_gap_hse06_eV": 3.67, "layer_band_gap_with_spin_orbit_eV": 2.73, "layer_ionisation_energy_eV": 8.39, "layer_electron_affinity_eV": 5.66, "layer_magnetic_order": "none", "layer_thickness_between_outermost_nuclei_Å": 2.5, "layer_strain_when_freed_percent": {"least": -0.5, "greatest": 0.4}, "layer_spacing_in_the_crystal_Å": 4.75, "shortest_contact_between_layers_Å": 2.82}, "structure": {"free_layer": {"layer_group_in_its_standard_setting": "c2/m11", "cell": {"a": 6.741, "b": 6.741, "gamma": 97.57}, "columns": ["element", "x", "y", "height_Å"], "atoms": [["I", 0.699, 0.301, -0.942], ["I", 0.1709, 0.1709, 0.0], ["I", 0.8292, 0.8292, 0.0], ["I", 0.301, 0.699, 0.942], ["O", 0.365, 0.2331, -1.25], ["O", 0.7669, 0.635, -1.25], ["O", 0.0608, 0.9392, -1.076], ["O", 0.6776, 0.0037, -0.986], ["O", 0.9963, 0.3224, -0.986], ["O", 0.3373, 0.6626, -0.758], ["O", 0.6626, 0.3373, 0.758], ["O", 0.0037, 0.6776, 0.986], ["O", 0.3224, 0.9963, 0.986], ["O", 0.9392, 0.0608, 1.076], ["O", 0.2331, 0.365, 1.25], ["O", 0.635, 0.7669, 1.25]], "relaxed_in": "r²SCAN+rVV10"}, "bulk_crystal": {"cell": {"a": 4.98, "b": 6.718, "c": 6.768, "alpha": 97.29, "beta": 96.67, "gamma": 104.88}, "sites": [["I", "2i", 0.0033, 0.1704, 0.1711], ["I", "2i", 0.2065, 0.3431, 0.7214], ["O", "2i", 0.1529, 0.6947, 0.3541], ["O", "2i", 0.2049, 0.0445, 0.6996], ["O", "2i", 0.2123, 0.366, 0.0195], ["O", "2i", 0.2238, 0.9817, 0.0853], ["O", "2i", 0.2569, 0.6869, 0.7997], ["O", "2i", 0.2658, 0.2901, 0.3931]], "relaxed_in": "r²SCAN+rVV10", "starting_structure": "a calculated one from the Materials Project"}}, "ground_state": {"method": "r²SCAN+rVV10", "program": "dft", "energy_above_hull_meV_per_atom": 113, "magnetic_order": "none"}, "notes_on_the_results": {"notes": ["The layer's gap comes out indirect, with its valence top at a point near k = (0.31, −0.29) and its conduction bottom at a point near k = (0.43, 0.39), but by under 0.1 eV, too little for the method to settle.", "In HSE06, by the DFT code, at the same positions and without spin–orbit coupling, the layer's gap is 3.67 eV, direct or nearly so. The crystal's gap in HSE06 is 3.47 eV.", "In the DFT code's r²SCAN+rVV10, the layer's gap is 2.73 eV with spin–orbit coupling and 2.73 eV without."]}, "run_times": {"this_property": ["r²SCAN+rVV10 single point, 7 runs (16 atoms): from 7 s to 13 s (both of those: 96 k-points) on 16 vCPUs (AMD EPYC), summing to 78 s.", "r²SCAN+rVV10 single point, 2 runs (16 atoms, cell with vacuum): 16 s (9 k-points) and 21 s (16 k-points) on 4 vCPUs (AMD EPYC).", "r²SCAN+rVV10 relaxation in a fixed cell, 5 runs (16 atoms, 16 k-points, cell with vacuum): from 17 s to 20 s (both of those: 8 steps) on 16 vCPUs (AMD EPYC), summing to 92 s.", "r²SCAN+rVV10 single point with band energies, 6 runs (16 atoms, 16 k-points, cell with vacuum): from 14 s (bands at 36 k-points) to 22 s (bands at 60 k-points) on 16 vCPUs (AMD EPYC), summing to 1.8 min.", "HSE06 single point with band energies (16 atoms, 16 k-points, bands at 4 k-points, cell with vacuum): 33 s on 32 vCPUs (AMD EPYC).", "HSE06 single point with band energies (16 atoms, 48 k-points, bands at 5 k-points): 36 s on 16 vCPUs (AMD EPYC).", "r²SCAN+rVV10+SOC single point with band energies (16 atoms, 9 k-points, bands at 15 k-points, cell with vacuum): 29 s on 16 vCPUs (AMD EPYC).", "Together these used 1.9 vCPU-hours."]}}